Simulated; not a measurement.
{"formula": "Mg2PdAu", "space_group": "P4/mmm", "property": "optical response and colour of a metal", "method": {"name": "r²SCAN", "program": "dft", "known_error": "In our tests on 21 metals, its reflectance near 633 nm missed the measured one by 4 percentage points in the median, but by 19 to 28 in copper, TiN and AuAl₂, and in an earlier test by 38 in VN."}, "notes": ["The spectrum is that of independent particles, without local fields or spin–orbit coupling. The free electrons' damping isn't calculated, but taken as 0.1 eV. The transitions between bands are smeared by 0.1 eV, and their lifetimes, which would smooth peaks and dips, are left out.", "A reflectance is a flat surface's at normal incidence, and the colour is that of its mirror reflection in daylight. They and ε are means over polarisations. The film is free-standing and has that mean ε, and the sunlight is AM1.5G. The sphere is far smaller than the wavelength, and a value for a range is a mean over photon energy.", "r²SCAN puts the filled d bands of Au too high, so any transitions from them begin too low, in a true metal by some tenths of an eV.", "The lowest plasmon is taken as the first energy at which ε₁ rises through zero with an ε₂ under 2, or under 5 if that zero is sharp. The strongest peak of energy loss can lie far higher. Over 8 eV ε₁ often grazes zero, so the plasmon can be many eV wide, and another zero could have counted. Its energy hasn't been tested against measurement."], "structure": {"cell": {"a": 4.505, "c": 3.27}, "sites": [["Mg", "2e", 0, 0.5, 0.5], ["Pd", "1a", 0, 0, 0], ["Au", "1c", 0.5, 0.5, 0]], "relaxed_in": "r²SCAN", "starting_structure": "a calculated one from the Open Quantum Materials Database"}, "values": {"unscreened_plasma_energy_of_free_electrons_eV": 7.71, "least_unscreened_plasma_energy_over_polarisations_eV": 7.6, "polarisation_of_plasmon_and_onset": "none, as they are those of the mean ε", "lowest_plasmon_eV": 13.92, "interband_onset_eV": null, "reflectance_percent": {"450 nm": 68, "550 nm": 74, "633 nm": 82, "650 nm": 83}, "permittivity_at_633_nm": {"ε1": -17, "ε2": 7.9}, "interband_ε2": {"0.5 eV": 86, "0.75 eV": 49, "1 eV": 24, "1.25 eV": 16, "1.5 eV": 11, "2 eV": 6.9, "3 eV": 5.5, "5 eV": 2.6}, "plasmonic_quality_−ε1/ε2_at_633_nm": 2.1, "colour_CIELAB": {"L*": 90, "a*": 2, "b*": 7, "C*": 7}, "sunlight_absorbed_by_an_opaque_piece_percent": 19, "daylight_through_a_10_nm_film_percent": 38, "width_of_hyperbolic_range_eV": 0.0, "absorption_of_a_small_sphere_in_water_um2_per_um3": {"400 to 700 nm": 24, "700 to 1350 nm": 1.9}, "mean_interband_ε2_from_800_to_2500_nm": 34}, "ground_state": {"method": "r²SCAN", "program": "dft", "energy_above_hull_meV_per_atom": 1, "magnetic_order": "none"}, "notes_on_the_results": {"notes": ["The free electrons' plasma energy is 7.71 eV (7.8 across c and 7.6 along c). The mean ε₁ first rises through zero at 7.38 eV, but with an ε₂ of 2.3 that is too damped to count as a plasmon. With such a loss a zero counts only if its width is under a fifth of its energy, and this one's width is 5.64 eV. The lowest zero that is sharp, or has little loss, is the plasmon at 13.92 eV.", "Up to 8 eV, the mean ε₂ of the transitions between bands has local peaks of 88 at 0.5 eV and 3.6 at 5.9 eV. It is already over 1 at 0.3 eV, the lowest energy that is looked at, so no onset is given. A clear window, in which it stays under 1 just above the plasmon, is looked for only where the plasmon lies under 5 eV.", "Between 0.5 and 5 eV, a small sphere of it in water absorbs with its most prominent peak at 4.48 eV, where its cross-section for each volume is 140 μm² per μm³ and ε is −2.3 + 2.8i for the polarisation that absorbs most. The sphere's plasmon needs ε₁ near −3.5 and a small ε₂.", "From 7.33 eV to 7.49 eV, ε₁ is negative for one polarisation and positive for another. But to count as hyperbolic it has to be larger in size than ε₂ in both, and no such range is 0.05 eV wide. Within that stretch it comes nearest at 7.41 eV, where ε is 0.07 + 2.3i across c and −0.07 + 2.2i along c."]}, "run_times": {"this_property": ["r²SCAN single point with independent-particle optics (4 atoms, 882 k-points, 441-point k-mesh for the optics, 56 bands, k·p interpolation between the k-points): 54 s on 4 vCPUs (Intel Xeon)."]}}